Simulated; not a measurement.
{"material": "amorphous Si₇₀Ca₂₄Ba₆ oxynitride with 68% N", "nominal_atomic_percent": {"Ba": 2.64, "Ca": 10.58, "N": 38.03, "O": 17.89, "Si": 30.86}, "how_its_cells_were_made": "The learned potential PET-MAD-S 1.6 cooled 6 melts of about 100 atoms (starting temperature 3600 to 4100 K) at 80 to 90 K/ps, with its pressure corrected to DFT's, to 45% of their starting temperature, and then to 300 K in a few ps. VASP, in r²SCAN+rVV10 without spin, then relaxed each glass's atoms and volume at 0 K. Springs kept the hot anions from pairing. So fast a quench leaves more disorder than a real glass has, and the composition may really crystallise or unmix.", "cell": "Number 6 of 6. One cell's values scatter about the glass's.", "atoms_in_the_cell": {"Ba": 3, "Ca": 10, "N": 38, "O": 18, "Si": 31}, "structure": {"method": "A learned potential's quench, last relaxed in r²SCAN+rVV10 by our DFT code.", "cubic_cell_side_angstrom": 10.882, "positions_angstrom": {"Ba": [[3.33, 5.92, 6.26], [10.12, 0.55, 4.74], [10.12, 8.06, 7.3]], "Ca": [[2.67, 6.09, 10.33], [10.06, 2.96, 2.18], [2.99, 7.97, 2.61], [5.28, 10.86, 8.6], [4.86, 3.73, 0.15], [2.01, 9.78, 10.17], [6.37, 7.93, 5.81], [0.06, 3.18, 8.49], [10.24, 0.82, 10.58], [3.03, 2.37, 4.98]], "N": [[5.05, 8.46, 7.69], [3.29, 4.41, 3.8], [7.3, 7.46, 3.3], [3.06, 10.4, 8.18], [9.56, 9.4, 2.86], [6.92, 0.32, 10.52], [6.79, 1.44, 7.21], [6.94, 9.86, 1.9], [5.13, 6.53, 9.82], [6.44, 5.61, 6.01], [8.54, 1.18, 1.64], [3.5, 0.43, 2.69], [5.51, 1.87, 1.41], [8.78, 5.05, 2.21], [7.59, 3.04, 5.01], [2.07, 4.44, 1.13], [4.36, 5.75, 1.47], [7.46, 7.03, 8.05], [0.94, 10.53, 6.37], [2.29, 3.78, 9.44], [0.65, 5.33, 3.17], [1.43, 9.22, 3.92], [5.2, 8.28, 1.29], [6.09, 4.8, 3.39], [5.24, 3.15, 5.98], [8.76, 10.58, 8.41], [0.99, 8.56, 1.26], [9.83, 6.84, 4.06], [9.51, 2.1, 6.76], [1.4, 2.55, 3.19], [6.82, 4.09, 8.38], [2.67, 1.71, 0.67], [2.17, 2.11, 7.18], [0.53, 0.29, 1.97], [6.68, 8.89, 9.91], [4.64, 2.42, 8.78], [8.98, 4.89, 10.02], [9.79, 6.9, 0.97]], "O": [[5.74, 0.85, 4.53], [10.09, 4.04, 4.86], [8.74, 2.27, 9.18], [0.2, 2.79, 0.04], [8.44, 8.94, 5.31], [7.0, 6.12, 0.99], [10.86, 8.42, 9.65], [9.15, 9.64, 0.26], [2.59, 7.78, 8.81], [4.45, 10.5, 0.18], [3.41, 10.75, 5.21], [7.18, 3.13, 0.09], [0.75, 5.89, 6.07], [5.19, 9.31, 3.86], [4.35, 6.84, 4.0], [0.84, 0.7, 9.0], [2.74, 8.46, 6.23], [8.87, 4.83, 6.91]], "Si": [[4.48, 10.79, 3.99], [7.38, 5.49, 7.41], [5.81, 2.9, 7.69], [0.5, 9.58, 2.56], [5.97, 9.73, 0.41], [3.38, 8.77, 7.78], [1.94, 4.17, 2.78], [8.56, 10.36, 1.8], [6.32, 4.3, 5.03], [7.94, 10.05, 9.75], [1.72, 0.46, 7.64], [7.28, 5.79, 2.7], [1.89, 1.23, 2.23], [6.42, 1.89, 5.57], [3.05, 2.71, 8.44], [6.06, 7.61, 8.84], [7.05, 1.6, 0.81], [9.0, 3.48, 5.95], [7.94, 3.66, 9.63], [10.17, 6.13, 2.5], [8.66, 5.69, 0.52], [2.03, 9.72, 5.39], [8.82, 8.2, 3.93], [1.79, 3.17, 0.12], [8.47, 1.26, 7.83], [10.83, 5.54, 4.76], [4.45, 5.44, 3.13], [10.5, 8.29, 0.29], [5.36, 6.73, 0.56], [4.17, 0.97, 1.17], [6.15, 8.6, 2.68]]}}, "density": {"method": "The volume that VASP's r²SCAN+rVV10 gave after the learned potential's quench.", "known_error": "It was 4% from the measured density (root mean square) in 45 oxide glasses and dense films.", "g_per_cm3": 3.23}, "thermal_conductivity": {"method": "Calculated by the harmonic theory of Allen and Feldman, in r²SCAN+rVV10 without spin, by our plane-wave PAW DFT code. That relaxed the cell's atoms again at its volume, to 0.003 eV/Å, and found its force constants by perturbation theory, at 500 eV and Γ. They were interpolated to 4×4×4 wavevectors, with the long-ranged forces of the Born charges. A mode's diffusivity sums its couplings to the others by the heat flux, and we gave that sum's delta function a Gaussian's standard deviation of 1.5 meV, which is four spacings of the lower half of the modes. The modes have Bose–Einstein statistics, and the structure is frozen at every temperature. Anharmonicity, the long free paths of sound waves, any electrons' heat and a film's interfaces are left out.", "known_error": "It usually reads low, and it failed its check on films. For about 55 bulk oxide glasses at room temperature, it gave a median 0.8 of the measured value, and 0.65 to 1.1 for eight in ten. About a quarter of those were measured as diffusivities, which we multiplied by our own heat capacities. For 19 oxide and nitride films the median was 0.8 too, but that range was 0.5 to 1.6, and it predicted the changes between one laboratory's films no better than assuming none. In–Zn and In–Ga–Zn oxides read 0.45 to 0.75, and no oxide of Hf or Zr could be checked. Other temperatures are nearly unchecked, and the cold values can be much lower still, as Si₃N₄'s was at 100 K.", "cautions": ["Some of these results are doubtful; see the notes after them."], "at_300_k_w_per_m_k": 0.873, "along_x_y_and_z_at_300_k_w_per_m_k": [0.851, 0.868, 0.899], "by_temperature_w_per_m_k": {"100 K": 0.392, "150 K": 0.576, "200 K": 0.707, "250 K": 0.802, "300 K": 0.873, "400 K": 0.968, "500 K": 1.03, "600 K": 1.06}, "notes_on_the_results": {"cautions": ["In this cell, some interpolated modes away from Γ are imaginary, and are left out."]}}, "dielectric_response": {"method": "Perturbation theory in r²SCAN+rVV10 by our DFT code, on a shifted 2×2×2 mesh, with the ions' part from the harmonic modes at Γ. One soft mode can dominate that part in a cell.", "known_error": "These weren't themselves checked against measurements. In 356 oxide cells both constants were a median 2% above those of a method in VASP, whose static constant erred by about 25% against measured oxides. That one was 1.6 to 1.8 times too high for five of nine films with much La or Zr, and only 0.4 to 0.6 of the four highest measured constants, those of Nb₂O₅, SrTa₂O₆, LaLuO₃ and a bismuth borate.", "electronic_dielectric_constant": 3.66, "static_dielectric_constant": 14.4, "mean_born_charges_e": {"Ba": 2.77, "Ca": 2.41, "N": -2.35, "O": -2.08, "Si": 3.04}}, "run_times": ["r²SCAN+rVV10 relaxation, perturbation theory with a field and Allen–Feldman sums in our DFT code (100 atoms): 383 s on 16 vCPUs (AMD EPYC)."]}